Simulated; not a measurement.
{"series": "Splitting the dimer of Al(vinyl)Z2, in the gas", "what_changes": "the ligand Z", "about": "These values are gathered from the members' own records, and the series may have further members that aren't given here. A pair of members is compared in the methods that have both. The methods disagree on it if two put it in opposite orders, each by more than any stated margin, and it's otherwise too close to tell if one is within that margin. Signs are counted likewise. A percentage is null where the mean size is within the margin. Agreement between methods doesn't show that they're right.", "quantities": [{"quantity": "the reaction's enthalpy at 298 K, in kJ/mol", "methods_and_checks": ["Single points, in Gaussian bases, on PBE0-D3(BJ) structures, with shared vibrational and spin–orbit terms. CCSD(T) is in a triple-zeta basis, with MP2's correction to quadruple zeta. A member may never have been made. The check that follows covers only the members that are marked as within it. On 20 measured enthalpies of splitting dimers (halides of Li, Na, K, Al, Ga, In, Sn and Fe, and Al2Me6), ωB97M-V is off by a mean of 5 kJ/mol (3.1%), and passes the marks that were set beforehand."], "members": [{"member": "AlH2(vinyl) (Z = H)", "note": "The dimer is bridged by 2 H.", "ωB97M-V": 128.2, "PBE0-D3(BJ)": 143.2, "r²SCAN-D4": 145.5, "ωB97M(2)": 129.9, "CCSD(T)": 133.6}, {"member": "AlMe2(vinyl) (Z = Me)", "note": "The dimer is bridged by 2 vinyl.", "ωB97M-V": 114.1, "PBE0-D3(BJ)": 125.2, "r²SCAN-D4": 129.3, "ωB97M(2)": 110.3, "CCSD(T)": 112.6}, {"member": "Al(vinyl)Cl2 (Z = Cl)", "note": "The dimer is bridged by 2 Cl.", "ωB97M-V": 120.5, "PBE0-D3(BJ)": 125.4, "r²SCAN-D4": 121.3, "ωB97M(2)": 118.0, "CCSD(T)": 118.6}], "agreement": {"margin": 4.0, "all methods": {"on_each_member's_sign": {"agree": 3, "disagree": 0}, "on_each_pair's_order": {"agree": 2, "disagree": 1}}, "PBE0-D3(BJ) against ωB97M-V": {"on_each_member's_sign": {"agree": 3, "disagree": 0}, "on_each_pair's_order": {"agree": 2, "disagree": 0, "too_close_to_tell": 1}, "mean_difference": 10.3, "mean_absolute_difference_as_percent_of_the_mean_size": 8.5, "mean_absolute_difference_in_changes_between_members_as_percent_of_their_mean_size": 71.6}, "r²SCAN-D4 against ωB97M-V": {"on_each_member's_sign": {"agree": 3, "disagree": 0}, "on_each_pair's_order": {"agree": 2, "disagree": 1}, "mean_difference": 11.1, "mean_absolute_difference_as_percent_of_the_mean_size": 9.2, "mean_absolute_difference_in_changes_between_members_as_percent_of_their_mean_size": 117.0}, "ωB97M(2) against ωB97M-V": {"on_each_member's_sign": {"agree": 3, "disagree": 0}, "on_each_pair's_order": {"agree": 3, "disagree": 0}, "mean_difference": -1.53, "mean_absolute_difference_as_percent_of_the_mean_size": 2.2, "mean_absolute_difference_in_changes_between_members_as_percent_of_their_mean_size": 39.0}, "CCSD(T) against ωB97M-V": {"on_each_member's_sign": {"agree": 3, "disagree": 0}, "on_each_pair's_order": {"agree": 3, "disagree": 0}, "mean_difference": 0.667, "mean_absolute_difference_as_percent_of_the_mean_size": 2.4, "mean_absolute_difference_in_changes_between_members_as_percent_of_their_mean_size": 51.8}}}]}